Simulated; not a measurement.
{"formula": "Pb3Bi2S6", "space_group": "Cmcm", "property": "the elastic constants, and the bulk, shear and Young's moduli", "method": {"name": "small strains, starting from the crystal as relaxed in PBE", "program": "our DFT code", "run_in": "PBE", "as_run": ["Our DFT code strained the relaxed crystal, in PBE."], "in_general": "The cell is strained slightly along each independent direction, its atoms are relaxed, and the elastic constants are read from the stresses, in the ground state's own method and magnetic order. The moduli are Hill's means for a dense polycrystal at 0 K. They say how a perfect crystal gives at first, and nothing of when it yields or breaks. Our DFT code, VASP or ABINIT gives the forces and stresses, and our own scripts fit the constants to them. Outside our DFT code they also relax the atoms, and they correct VASP's stress for its cutoff.", "caveats": ["The real crystal has Pb and Bi mixed almost equally on two sites. This is an ordered model of it, with Bi on the one that it seems to prefer."]}, "notes": ["Our DFT code strained the relaxed crystal, in PBE."], "caution": "Some of these results are doubtful; see the notes after them.", "structure": {"cell": {"a": 4.126, "b": 13.637, "c": 20.897}, "sites": [["Pb", "4c", 0, 0.1774, 0.25], ["Bi", "8f", 0, 0.0868, 0.6339], ["Pb", "8f", 0, 0.3595, 0.5467], ["S", "4a", 0, 0, 0], ["S", "4c", 0, 0.8232, 0.25], ["S", "8f", 0, 0.2759, 0.1009], ["S", "8f", 0, 0.4535, 0.6647]], "relaxed_in": "PBE", "starting_structure": "a guess, made by exchanging Pb and Bi on two sites of an entry of the Crystallography Open Database"}, "values": {"bulk_modulus_in_GPa": null, "shear_modulus_in_GPa": null, "Young's_modulus_in_GPa": null}, "notes_on_the_results": {"notes": ["Stiffness: a strain of about 1% moves atoms by up to 0.23 Å, too far for the stresses to be taken as linear in it, so there are no reliable elastic constants. The crystal is very soft along that motion, or unstable. Atoms of the site Pb1 move furthest, one of them roughly along [210], under the strain ε₃ = +1%, ε₆ = −1.5% (x along a and y in the plane of a and b).", "A linear fit to the stresses all the same gives, in GPa, C₁₁ = 85.0, C₁₂ = 32.9, C₁₃ = 26.2, C₂₂ = 68.1, C₂₃ = 28.8, C₃₃ = 69.9, C₄₄ = −13.0, C₅₅ = 15.9, C₆₆ = 27.4 (atoms relaxed under strains of about 1%, x along a and y in the plane of a and b). By those the crystal would be mechanically unstable. These numbers may be far off, and don't count as results."]}, "run_times": {"this_calculation": ["Our DFT code, PBE relaxation in a fixed cell for the elastic constants, 6 runs (22 atoms, 80 k-points): from 35 s to 87 s (both of those: 8 steps) on 16 vCPUs, summing to 5.9 min."]}}